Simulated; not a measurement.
{"formula": "Pd3Te2", "space_group": "Cmcm", "property": "shifts of the vibrations at Γ with pressure", "method": {"name": "harmonic modes at Γ, from force constants by perturbation theory in r²SCAN, in cells with 2% less and more volume, with the shape and atoms relaxed", "program": "The DFT code, with our own scripts for the modes and their slopes", "known_error": "In our only test on a metal, Sb, the slope was nearly twice the measured one, while in 14 insulators without moments, half of 62 measured slopes, all under 10 cm⁻¹ per GPa, were met within 0.4."}, "notes": ["A Grüneisen parameter is −d ln ν/d ln V, and a slope is that times the frequency over the bulk modulus, both at zero pressure and 0 K.", "Under 50 cm⁻¹ neither a Grüneisen parameter nor a slope counts as a value, since a small error in the forces can change them much.", "In our tests, two codes' Grüneisen parameters differed by up to 0.15 for lines above 170 cm⁻¹, and mostly by up to 0.4 for those from 90 to 150, and none under 90 was compared. For a line near 90 cm⁻¹ that pressure softens fast, they were −5.9 and −4.4.", "The k-points can move a metal's low modes far: in our tests a denser mesh raised one by half in one metal, and made a large imaginary one real in another.", "The values leave out spin–orbit coupling.", "The remaining notes are on the crystal's structure and ground state.", "A real form can lie above another if it is made at high pressure or temperature. DFT can also misrank two forms, as r²SCAN puts rutile above anatase, and hcp Co above bcc."], "caution": "Some of these results are doubtful; see the notes after them.", "values": {"highest_mode_slope_cm-1_per_GPa": 3.8, "highest_mode_gruneisen_parameter": 2.39, "least_gruneisen_parameter_of_modes_from_50_cm-1": 0.1, "modes": [{"frequency_cm-1": 42, "symmetry": "B3u", "allowed_in": "infrared", "gruneisen_parameter": null, "slope_cm-1_per_GPa": null, "kinetic_energy_and_motion": "Pd 67%, Te 33%"}, {"frequency_cm-1": 43, "symmetry": "B1g", "allowed_in": "Raman", "gruneisen_parameter": null, "slope_cm-1_per_GPa": null, "kinetic_energy_and_motion": "Pd 67%, Te 33%"}, {"frequency_cm-1": 61, "symmetry": "B1u", "allowed_in": "infrared", "gruneisen_parameter": 0.1, "slope_cm-1_per_GPa": 0.1, "kinetic_energy_and_motion": "Te 55%, Pd 45%"}, {"frequency_cm-1": 64, "symmetry": "Au", "allowed_in": "neither Raman nor infrared", "gruneisen_parameter": 4.1, "slope_cm-1_per_GPa": 2.3, "kinetic_energy_and_motion": "Pd 61%, Te 39%"}, {"frequency_cm-1": 69, "symmetry": "Ag", "allowed_in": "Raman", "gruneisen_parameter": 2.9, "slope_cm-1_per_GPa": 1.8, "kinetic_energy_and_motion": "Pd 71%, Te 29%"}, {"frequency_cm-1": 75, "symmetry": "B1u", "allowed_in": "infrared", "gruneisen_parameter": 2.4, "slope_cm-1_per_GPa": 1.6, "kinetic_energy_and_motion": "Pd 57%, Te 43%"}, {"frequency_cm-1": 76, "symmetry": "B3g", "allowed_in": "Raman", "gruneisen_parameter": 4.2, "slope_cm-1_per_GPa": 2.8, "kinetic_energy_and_motion": "Pd 86%"}, {"frequency_cm-1": 81, "symmetry": "Au", "allowed_in": "neither Raman nor infrared", "gruneisen_parameter": 6.4, "slope_cm-1_per_GPa": 4.5, "kinetic_energy_and_motion": "Te 61%, Pd 39%; stretches Pd–Te"}, {"frequency_cm-1": 89, "symmetry": "B3g", "allowed_in": "Raman", "gruneisen_parameter": 3.0, "slope_cm-1_per_GPa": 2.4, "kinetic_energy_and_motion": "Pd 98%"}, {"frequency_cm-1": 91, "symmetry": "B1g", "allowed_in": "Raman", "gruneisen_parameter": 2.6, "slope_cm-1_per_GPa": 2.1, "kinetic_energy_and_motion": "Pd 100%"}, {"frequency_cm-1": 93, "symmetry": "B2g", "allowed_in": "Raman", "gruneisen_parameter": 3.6, "slope_cm-1_per_GPa": 3.0, "kinetic_energy_and_motion": "Pd 100%"}, {"frequency_cm-1": 104, "symmetry": "B1u", "allowed_in": "infrared", "gruneisen_parameter": 3.5, "slope_cm-1_per_GPa": 3.2, "kinetic_energy_and_motion": "Te 58%, Pd 42%; stretches Pd–Te"}, {"frequency_cm-1": 105, "symmetry": "B2u", "allowed_in": "infrared", "gruneisen_parameter": 2.9, "slope_cm-1_per_GPa": 2.7, "kinetic_energy_and_motion": "Te 70%, Pd 30%; stretches Pd–Te"}, {"frequency_cm-1": 111, "symmetry": "B3u", "allowed_in": "infrared", "gruneisen_parameter": 4.3, "slope_cm-1_per_GPa": 4.2, "kinetic_energy_and_motion": "Te 57%, Pd 43%; stretches Pd–Te"}, {"frequency_cm-1": 117, "symmetry": "B2u", "allowed_in": "infrared", "gruneisen_parameter": 1.9, "slope_cm-1_per_GPa": 2.0, "kinetic_energy_and_motion": "Te 63%, Pd 37%"}, {"frequency_cm-1": 118, "symmetry": "Ag", "allowed_in": "Raman", "gruneisen_parameter": 1.6, "slope_cm-1_per_GPa": 1.7, "kinetic_energy_and_motion": "Pd 75%, Te 25%"}, {"frequency_cm-1": 119, "symmetry": "B3g", "allowed_in": "Raman", "gruneisen_parameter": 2.9, "slope_cm-1_per_GPa": 3.1, "kinetic_energy_and_motion": "Pd 97%"}, {"frequency_cm-1": 124, "symmetry": "B2u", "allowed_in": "infrared", "gruneisen_parameter": 2.2, "slope_cm-1_per_GPa": 2.4, "kinetic_energy_and_motion": "Te 52%, Pd 48%"}, {"frequency_cm-1": 128, "symmetry": "Ag", "allowed_in": "Raman", "gruneisen_parameter": 2.4, "slope_cm-1_per_GPa": 2.7, "kinetic_energy_and_motion": "Pd 96%"}, {"frequency_cm-1": 133, "symmetry": "B1u", "allowed_in": "infrared", "gruneisen_parameter": 3.0, "slope_cm-1_per_GPa": 3.5, "kinetic_energy_and_motion": "Pd 54%, Te 46%; stretches Pd–Te"}, {"frequency_cm-1": 141, "symmetry": "B1g", "allowed_in": "Raman", "gruneisen_parameter": 2.6, "slope_cm-1_per_GPa": 3.3, "kinetic_energy_and_motion": "Te 67%, Pd 33%; stretches Pd–Te"}, {"frequency_cm-1": 143, "symmetry": "B2u", "allowed_in": "infrared", "gruneisen_parameter": 1.8, "slope_cm-1_per_GPa": 2.3, "kinetic_energy_and_motion": "Pd 96%"}, {"frequency_cm-1": 145, "symmetry": "B3u", "allowed_in": "infrared", "gruneisen_parameter": 2.2, "slope_cm-1_per_GPa": 2.8, "kinetic_energy_and_motion": "Te 66%, Pd 34%; stretches Pd–Te"}, {"frequency_cm-1": 156, "symmetry": "B1u", "allowed_in": "infrared", "gruneisen_parameter": 3.3, "slope_cm-1_per_GPa": 4.5, "kinetic_energy_and_motion": "Te 54%, Pd 46%; stretches Pd–Te"}, {"frequency_cm-1": 163, "symmetry": "B3g", "allowed_in": "Raman", "gruneisen_parameter": 3.0, "slope_cm-1_per_GPa": 4.4, "kinetic_energy_and_motion": "Te 81%, Pd 19%; stretches Pd–Te"}, {"frequency_cm-1": 171, "symmetry": "B2u", "allowed_in": "infrared", "gruneisen_parameter": 2.22, "slope_cm-1_per_GPa": 3.3, "kinetic_energy_and_motion": "Te 67%, Pd 33%"}, {"frequency_cm-1": 177, "symmetry": "Ag", "allowed_in": "Raman", "gruneisen_parameter": 2.39, "slope_cm-1_per_GPa": 3.8, "kinetic_energy_and_motion": "Pd 57%, Te 43%; stretches Pd–Te"}], "bulk_modulus_GPa": 113, "percent_change_of_axes_for_1_percent_of_volume": {"a": 0.38, "b": 0.47, "c": 0.15}}, "structure": {"cell": {"a": 3.895, "b": 12.776, "c": 7.969}, "sites": [["Pd", "4c", 0, 0.4666, 0.25], ["Pd", "8f", 0, 0.3371, 0.5684], ["Te", "4a", 0, 0, 0], ["Te", "4c", 0, 0.2587, 0.25]], "relaxed_in": "r²SCAN", "starting_structure": "a calculated one from the Materials Project"}, "ground_state": {"method": "r²SCAN", "program": "dft", "energy_above_hull_meV_per_atom": 63, "magnetic_order": "none"}, "notes_on_the_results": {"notes": ["If it's really a metal, free electrons largely hide the infrared lines.", "A separate calculation of its harmonic spectrum, by frozen waves, found no imaginary mode at its own wavevectors.", "The remaining notes are on the crystal's structure and ground state.", "The crystal lies 63 meV per atom above another structure of this formula, one from OQMD in space group R32."]}, "run_times": {"this_property": ["r²SCAN relaxation in a fixed cell, 8 runs (10 atoms, 540 k-points): from 15 s (1 step) to 35 s (4 steps) on 16 vCPUs (AMD EPYC), summing to 3.4 min.", "r²SCAN DFPT Γ-point phonons with their ground state, 3 runs (10 atoms, 540 k-points): 27 to 31 min each on 16 vCPUs (AMD EPYC), summing to 88 min.", "Together these used 24 vCPU-hours."]}}